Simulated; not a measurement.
{"formula": "MgZnAl2", "space_group": "Pnma", "property": "relaxed structure and formation energy", "method": {"name": "r²SCAN", "program": "dft", "known_error": "On alloys and other crystals with few anions or none in our tests, it missed measured formation enthalpies by 0.05 eV per atom and volumes by 1.5% on average. Its competing phases and elements may have used any of our builds. Put on one zero, their energies agreed within 0.13 meV per atom in nine of ten, but about one magnetic run in fifty ended in another state."}, "notes": ["A learned potential took the relaxation's first steps, and DFT finished it. No distortion of lower symmetry was looked for, except any that an order of spins or orbitals brings, so the crystal may be unstable against one.", "The hull is built from a list of measured and predicted phases of these elements, in the same method. Most of those were relaxed by a learned potential and then loosely by DFT, which in a few left the potential's cell as it was.", "The states at the Fermi level are averaged over about 0.1 eV.", "A label such as Mg1 counts that element's sites, in the structure's order.", "The formation energy is relative to hcp Mg, hcp Zn and fcc Al.", "Our list of phases has no other structure of this formula, so none was compared."], "structure": {"cell": {"a": 14.757, "b": 7.538, "c": 5.041}, "sites": [["Mg", "4c", 0.1119, 0.25, 0.2397], ["Mg", "4c", 0.3564, 0.25, 0.9574], ["Zn", "4c", 0.1777, 0.25, 0.7327], ["Zn", "4c", 0.4317, 0.25, 0.4583], ["Al", "8d", 0.0327, 0.0525, 0.7415], ["Al", "8d", 0.2148, 0.5523, 0.9494]], "relaxed_in": "r²SCAN", "before_relaxation": {"source": "a calculated one from the Alexandria database", "space_group": "Pnma", "cell": {"a": 15.046, "b": 7.508, "c": 5.115}, "sites": [["Mg", "4c", 0.1109, 0.25, 0.2355], ["Mg", "4c", 0.3566, 0.25, 0.9542], ["Zn", "4c", 0.176, 0.25, 0.7276], ["Zn", "4c", 0.4307, 0.25, 0.4571], ["Al", "8d", 0.0314, 0.0541, 0.7375], ["Al", "8d", 0.2159, 0.5539, 0.9439]]}}, "values": {"formation_energy_eV_per_atom": 0.001, "energy_above_hull_meV_per_atom": 67, "cohesive_energy_eV_per_atom": 2.59, "band_gap_eV": 0.0, "states_at_fermi_level_per_eV_per_atom": 0.31, "unenhanced_sommerfeld_coefficient_mJ_per_K2_per_mol_of_atoms": 0.73, "density_g_per_cm3": 3.4, "volume_Å3_per_atom": 17.53, "magnetic_order": "none", "dimensions_of_bonding": 3, "is_polar": false, "nearest_neighbours_Å": {"Zn–Al": 2.58, "Mg–Zn": 2.67}, "neighbours": {"Mg1": "3 Zn (1 at 2.67, 1 at 2.73 and 1 at 2.84 Å) and 10 Al at 3.10 to 3.16 Å", "Mg2": "3 Zn (1 at 2.75, 1 at 2.76 and 1 at 2.87 Å) and 10 Al at 3.08 to 3.16 Å", "Zn1": "6 Al (2 at 2.59, 2 at 2.60 and 2 at 2.61 Å) and 3 Mg (1 at 2.67, 1 at 2.73 and 1 at 2.87 Å)", "Zn2": "6 Al (2 at 2.58, 2 at 2.59 and 2 at 2.63 Å) and 3 Mg (1 at 2.75, 1 at 2.76 and 1 at 2.84 Å)", "Al1": "3 Zn (1 at 2.58, 1 at 2.59 and 1 at 2.61 Å), 4 Al at 2.74 to 2.99 Å and 5 Mg (1 at 3.12, 2 at 3.15 and 2 at 3.16 Å)", "Al2": "3 Zn (1 at 2.59, 1 at 2.60 and 1 at 2.63 Å), 4 Al (2 at 2.84, 1 at 2.98 and 1 at 2.99 Å) and 5 Mg at 3.08 to 3.14 Å"}, "shortest_distances_of_other_pairs_Å": {"Mg–Mg": 3.88, "Zn–Zn": 3.95}, "lowest_mixture_of_other_formulas": [{"formula": "MgAl2", "space_group": "P6_3/mmc", "share_of_atoms": 0.375, "formation_energy_eV_per_atom": -0.012, "structure_is_from": "the Materials Project"}, {"formula": "MgZn2", "space_group": "P6_3/mmc", "share_of_atoms": 0.375, "formation_energy_eV_per_atom": -0.165, "structure_is_from": "the Materials Project"}, {"formula": "Al", "share_of_atoms": 0.25}], "energy_above_that_mixture_meV_per_atom": 67}, "notes_on_the_results": {"notes": ["No moments survive from a start with parallel spins."]}, "run_times": {"relaxation_and_ground_state": ["The learned potential PET-MAD, first guess at the structure, which DFT may not use (32 atoms): 11 s on 4 vCPUs (AMD EPYC).", "r²SCAN single point, 4 runs (32 atoms): from 16 s (64 k-points, light settings) to 32 s (64 k-points, spin-polarised, light settings) on 16 vCPUs (Intel Xeon), summing to 92 s.", "r²SCAN relaxation, 2 runs (32 atoms): 34 s (72 k-points, 5 steps) and 51 s (180 k-points, 6 steps) on 16 vCPUs (Intel Xeon).", "r²SCAN single point with band energies (32 atoms, 80 k-points, bands at 118 k-points): 75 s on 16 vCPUs (Intel Xeon).", "Together these used 68 vCPU-minutes."]}}